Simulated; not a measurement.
{"molecule": "RhHCl", "what": "The cross section and rate for the ionisation of chlorohydridorhodium by electrons, with its polarisability, in the gas", "formula": "HClRh", "about": "Each species is calculated as one molecule in vacuum, in its lowest form found. Molecules are chosen to fill series, and some have never been made.", "series": ["The ions of MHCl, in the gas", "The ions of RhClX, in the gas", "The ions of RhHX, in the gas", "The ions of RhHₙCl, in the gas", "The ions of RhH₂₋ₙClₙ, in the gas", "The ions of RhHClₙ, in the gas"], "method": {"structure": "The lowest form found of the neutral, a doublet, from starts that the learned potential OrbMol-v2 proposed. It was relaxed in ωB97X-D3(BJ), in PySCF.", "cross_section": "The binary-encounter-Bethe (BEB) model of Kim and Rudd (Phys. Rev. A 50, 3954), a formula with no fitted constant, on the binding and kinetic energies of Hartree–Fock orbitals from PySCF 2.15.1. Those are in def2-TZVP. The level with the largest share (86%) of the orbital that ωB97X-D3(BJ)'s ion lacks is moved to ωB97M-V's vertical ionisation energy, as is any that lies above that, and the others keep Hartree–Fock's energies, which are often too deep. The rates depend strongly on those levels, so they're rougher than the peak. It's the total over all the ions that a collision gives, but leaves out excitation followed by autoionisation. Orbitals of like energies are listed together. Atoms beyond Ne have that basis uncontracted, and SBKJC core potentials, after Huo and Kim (Chem. Phys. Lett. 319, 576). Ionisation from those cores is left out.", "on_G₀W₀'s_levels": "The same sum, on ωB97X-D3(BJ)'s orbitals in that basis, with their binding energies from PySCF's G₀W₀ (density-fitted, by analytic continuation), and with no level moved. Each estimates a band of the photoelectron spectrum, without spin–orbit coupling, though beyond about 20 eV a real band often breaks up into satellites. Levels that DFT puts deeper than 40 eV only keep DFT's energies, and are marked so. A level's make-up is Löwdin's, in the free atoms' orbitals. Each spin has levels of its own, which only roughly stand for the ion's multiplets.", "dipole_and_polarisability": "ωB97M-V without its VV10 term, in PySCF, with all electrons in x2c-TZVPPall and diffuse functions. The polarisability is the electronic part alone, from the dipole in small static fields."}, "checks_against_measurements": ["On 1 measured peak cross section of a transition metal's compound, BEB on Hartree–Fock's levels is off by 0.30 Å² (2.0%), but that is too few to judge. BEB on G₀W₀'s levels is off by 9.7%.", "The rates, and the cross sections away from the peak, aren't checked.", "On 23 measured first photoelectron bands of transition metals' compounds (mostly closed shells), G₀W₀ is off by a mean of 0.25 eV (2.6%) and at most 0.7 eV, which passes the limit of 5% that was set beforehand. Their deeper levels aren't checked.", "On 16 measured polarisabilities (of hydrides, halides, three metallocenes and OsO4), ωB97M-V is off by a mean of 0.31 Å³ (3.6%), which passes the limit of 6% that was set beforehand, as do its trends. It had no case like this one, so this counts as unchecked."], "vertical_ionisation_energy_eV": {"ωB97M-V": 9.41, "PBE0-D3(BJ)": 9.27, "r²SCAN-D4": 9.15, "B2GP-PLYP-D3(BJ)": 9.39, "CCSD(T)": 9.33}, "Hartree–Fock_orbitals_[binding_eV,kinetic_eV,electrons]": [[10.4, 40.5, 2, "moved to the ionisation energy"], [10.5, 35.5, 2], [11.1, 31.6, 1], [12.4, 75.1, 1], [12.6, 30.2, 1], [13.2, 75.6, 1], [13.3, 49.0, 1], [13.3, 57.7, 1], [13.7, 50.1, 1], [13.8, 62.7, 1], [13.9, 33.6, 1], [14.1, 61.3, 1], [14.7, 64.9, 1], [27.6, 15.4, 2], [63.8, 65.1, 3], [66.5, 64.8, 3], [101.5, 43.2, 1], [103.6, 43.0, 1]], "BEB_cross_section_Å²": {"10 eV": 0.0756, "12 eV": 0.565, "15 eV": 1.8, "20 eV": 4.03, "30 eV": 6.77, "50 eV": 8.88, "70 eV": 9.29, "100 eV": 9.04, "200 eV": 7.27, "500 eV": 4.33, "1000 eV": 2.64}, "its_peak": {"eV": 74, "Å²": 9.29}, "BEB_rate_coefficient_for_Maxwellian_electrons_m³_per_s": {"kT = 2 eV": {"value": 3e-16, "with_the_methods'_highest_and_lowest_ionisation_energies": [3e-16, 3.3e-16]}, "kT = 3 eV": {"value": 2.4e-15, "with_the_methods'_highest_and_lowest_ionisation_energies": [2.4e-15, 2.5e-15]}, "kT = 5 eV": {"value": 1.5e-14, "with_the_methods'_highest_and_lowest_ionisation_energies": [1.5e-14, 1.5e-14]}, "kT = 10 eV": {"value": 7e-14, "with_the_methods'_highest_and_lowest_ionisation_energies": [7e-14, 7.1e-14]}}, "on_G₀W₀'s_levels": {"G₀W₀_levels_[binding_eV,kinetic_eV,electrons,make-up]": [[9.3, 52.1, 1, "50% Cl 3p, 49% Rh 4d"], [9.3, 53.9, 1, "50% Rh 4d, 49% Cl 3p"], [9.6, 49.5, 2, "56% Cl 3p, 42% Rh 4d"], [10.1, 73.2, 1, "100% Rh 4d"], [10.3, 49.9, 1, "52% Rh 4d, 25% Cl 3p"], [10.7, 73.5, 1, "100% Rh 4d"], [11.6, 43.2, 1, "51% Cl 3p, 49% Rh 4d"], [11.8, 45.5, 2, "54% Rh 4d, 46% Cl 3p"], [11.9, 48.5, 1, "60% Rh 4d, 40% Cl 3p"], [12.3, 27.5, 1, "71% Cl 3p"], [12.7, 43.9, 1, "52% Cl 3p, 42% Rh 4d"], [13.0, 40.1, 1, "46% Rh 4d, 42% H 1s"], [13.3, 44.2, 1, "53% Rh 4d, 39% H 1s"], [23.6, 15.7, 2, "93% Cl 3s"], [56.6, 65.3, 3, "99% Rh 4p", "DFT's"], [57.5, 65.2, 3, "99% Rh 4p", "DFT's"], [90.4, 43.8, 2, "99% Rh 4s", "DFT's"]], "BEB_cross_section_Å²": {"10 eV": 0.119, "12 eV": 0.8, "15 eV": 2.52, "20 eV": 5.0, "30 eV": 8.03, "50 eV": 10.3, "70 eV": 10.7, "100 eV": 10.4, "200 eV": 8.29, "500 eV": 4.91, "1000 eV": 2.99}, "its_peak": {"eV": 72, "Å²": 10.7}, "BEB_rate_coefficient_for_Maxwellian_electrons_m³_per_s": {"kT = 2 eV": 4.3e-16, "kT = 3 eV": 3.2e-15, "kT = 5 eV": 1.8e-14, "kT = 10 eV": 8.5e-14}, "agreement": "Its first level, at 9.29 eV, is 2% below ωB97M-V's vertical ionisation energy without its spin–orbit shift. Its peak is 15% above that on Hartree–Fock's levels, and its rate at kT = 3 eV is 34% above theirs."}, "in_ωB97M-V": {"dipole_moment_D": 4.45, "mean_polarisability_Å³": 7.48}, "atoms_in_ωB97X-D3(BJ)_Å": "Rh 0.000 0.000 0.000; H 1.214 0.831 -0.328; Cl -1.301 1.175 -1.347", "run_times": ["ωB97X-D3(BJ) relaxations of a neutral species, with its vibrations, and its single points in four functionals and with spin–orbit coupling, and its ions at that structure, its Hartree–Fock orbitals and its dipole in small fields, in PySCF (3 atoms): 554 s on 4 vCPUs (AMD EPYC).", "ωB97X-D3(BJ) single points of a neutral and its cation, with the neutral's Hartree–Fock orbitals and G0W0 levels, in PySCF (3 atoms): 22 s on 4 vCPUs (AMD EPYC)."]}